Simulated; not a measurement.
{"formula": "FeSn2F6", "space_group": "P2_1/c", "property": "Mössbauer parameters", "of": {"nucleus": "119Sn"}, "method": {"name": "r²SCAN", "program": "dft", "known_error": "In our tests its isomer shifts missed 27 measured ones by 0.12 mm/s on average, and its splittings were typically a quarter off, and too large for tin(II)."}, "notes": ["The parameters are for atoms at rest. Velocities are for the γ ray of 23.87 keV. They are calculated without the U, on the structure and in the magnetic order that r²SCAN+U gave. The splitting has the sign of eQVzz, for the excited level's tabulated quadrupole moment Q of −132 mb (Stone, IAEA, INDC(NDS)-0833, 2021).", "The hyperfine field rests on the calculated magnetic order, leaves out its orbital and dipolar parts, and isn't given as a value. At Sb in Pd₂MnSb it was 15% too large (Phys. Rev. C 13, OSTI 7362589).", "The isomer shift is against CaSnO₃ or SnO₂, from the density at the nucleus by a straight line that is fitted to the measured shifts of 27 sites. How well it ranks similar crystals hasn't been tested.", "Spin–orbit coupling is left out, which can move the gradients at and beside Sn. In our tests it moved some heavy elements' by next to nothing, and Bi's in Bi₂Se₃ by over half.", "The gradients are those of the magnetic state, whose order, uneven filling of the orbitals or slight distortion can give a site a gradient or an asymmetry that the structure's symmetry forbids.", "The remaining notes are on the crystal's structure and ground state.", "In our tests on five chlorides and bromides, the gap in r²SCAN with a U was up to 1.5 eV too narrow. We have tested no fluoride, whose gap may be several eV too narrow.", "r²SCAN+U can choose the wrong magnetic order, or give one to a crystal that really has none."], "caution": "The crystal's structure or ground state is in some doubt; see the notes after the results.", "structure": {"cell": {"a": 5.681, "b": 7.843, "c": 9.237, "beta": 123.97}, "sites": [["Fe", "2a", 0, 0, 0], ["Sn", "4e", 0.2807, 0.1265, 0.7489], ["F", "4e", 0.1945, 0.1158, 0.2443], ["F", "4e", 0.2891, 0.6914, 0.605], ["F", "4e", 0.308, 0.131, 0.9849]], "relaxed_in": "r²SCAN+U (U = 2.5 eV on Fe)", "starting_structure": "a calculated one from the Alexandria database"}, "values": {"sites": {"Sn": {"isomer_shift_mm_per_s": 3.38, "quadrupole_splitting_mm_per_s": 1.97, "Vzz_1e21_V_per_m2": -23.7, "asymmetry": 0.09, "Vzz_axis": "at 49° to its shortest bond (to F)", "contact_hyperfine_field_T": null}}}, "ground_state": {"method": "r²SCAN+U", "program": "dft", "energy_above_hull_meV_per_atom": 35, "magnetic_order": "antiferromagnetic", "kind_of_order_is_decided_in_this_method": false}, "notes_on_the_results": {"notes": ["At Sn the calculation gives a contact hyperfine field of size 0.9 T.", "By Löwdin's projections, Sn's valence shell holds 1.79 s and 1.07 p electrons, of which the p orbital along the axis of Vzz holds 0.51 electrons, and the two across it 0.28 each on average. These counts move charge from anions to cations, so they compare only between sites with like neighbours, and to about 0.03 electron. In our tests such counts followed large changes of a gradient, but not always those of about 10%. In a few test crystals an s electron was worth about +3.6 mm/s of shift, and a p electron −0.4.", "The remaining notes are on the crystal's structure and ground state.", "The magnetic order is undecided, since the lowest states are too close to rank with confidence.", "The electrons with a U may settle in several states, and this is the lowest that a search found in this cell."]}, "run_times": {"this_property": ["r²SCAN single point, 3 runs (18 atoms, spin-polarised): from 26 s (36 k-points) to 71 s (112 k-points) on 16 vCPUs, summing to 2.5 min.", "r²SCAN single point with electric field gradients (18 atoms, 112 k-points, spin-polarised): 55 s on 16 vCPUs (Intel Xeon).", "Together these used 55 vCPU-minutes."]}}